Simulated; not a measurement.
{"formula": "Tl5USe5", "space_group": "C2/m", "property": "effective masses", "method": {"name": "r²SCAN+rVV10 without spin–orbit coupling or phonons, as the bare bands' conductivity masses, averaged over each edge's carriers at 300 K", "program": "The DFT code and BoltzTraP2 26.3.1"}, "notes": ["A carrier's mass is the harmonic mean over directions.", "The distance to the next band is the least at one k-point, among the states within 0.1 eV of the edge.", "The masses are averaged over magnetic domains.", "The moments are held in their order, which a real crystal may have lost at 300 K. Another order, even of nearly the same energy, can halve or double a heavy mass.", "In reality an actinide's 5f bands are much changed by spin–orbit coupling and by correlation, which are left out, so the figures for any edge that is made of them are only a rough guide.", "The remaining notes are on the crystal's structure and ground state.", "A partly filled 5f shell has several states in r²SCAN, and a calculation can end in one that is up to 0.1 eV per atom above the lowest, with another gap and another ranking of the magnetic orders.", "The ground state's moments on uranium are the spins alone, without the orbital moments that spin–orbit coupling brings. The real moments on uranium, and their order, may be quite different, or they may vanish.", "r²SCAN puts the filled 5f levels of uranium too high and the empty ones too low, so the real gap may be much wider than r²SCAN's.", "r²SCAN+rVV10 can choose the wrong magnetic order, or give one to a crystal that really has none."], "caution": "Some of these results are doubtful; see the notes after them.", "values": {"electron_mass_mₑ": 3.2, "electron_masses_by_direction_mₑ": {"along b": 1.3, "at 2° from a": 6.1, "at 2° from the normal to the ab plane": 41}, "electron_density_of_states_mass_mₑ": 4.0, "effective_density_of_conduction_states_at_300_K_per_cm3": 2e+20, "distance_to_the_next_conduction_band_of_its_spin_eV": 0.09, "hole_mass_mₑ": 1.2, "hole_masses_by_direction_mₑ": {"along b": 0.54, "at 3° from c": 2.2, "at 3° from the normal to the bc plane": 10}, "hole_density_of_states_mass_mₑ": 3.3, "effective_density_of_valence_states_at_300_K_per_cm3": 1.5e+20, "distance_to_the_next_valence_band_of_its_spin_eV": 0.0}, "structure": {"cell": {"a": 14.004, "b": 5.972, "c": 9.088, "beta": 113.91}, "sites": [["Tl", "2a", 0, 0, 0], ["Tl", "4i", 0.2958, 0, 0.1931], ["Tl", "4i", 0.3575, 0, 0.712], ["U", "2c", 0, 0, 0.5], ["Se", "2d", 0, 0.5, 0.5], ["Se", "4i", 0.1416, 0, 0.8067], ["Se", "4i", 0.159, 0, 0.3995]], "relaxed_in": "r²SCAN+rVV10", "starting_structure": "a calculated one from the Alexandria database"}, "ground_state": {"method": "r²SCAN+rVV10", "program": "dft", "energy_above_hull_meV_per_atom": 69, "magnetic_order": "antiferromagnetic"}, "notes_on_the_results": {"notes": ["The gap of these bands, 0.88 eV, is well under HSE06's, 1.54, so their edges may be other states than the real ones, or have other shapes.", "The magnetic cell is twice as large as the crystal's primitive cell. That folds the bands, so the next band can be the same one, brought from another wavevector.", "The remaining notes are on the crystal's structure and ground state.", "The ground state's band edges weren't searched for again with spin–orbit coupling, so its gap with that may be too wide."], "on_the_method": {"known_error": "We have no test on magnets or on bands as narrow as its electrons', whose masses depend strongly on the functional, and whose real carriers often hop as small polarons."}}, "run_times": {"this_property": ["r²SCAN+rVV10 single point with band energies, 6 runs (22 atoms, 72 k-points, spin-polarised): from 56 s (bands at 1 k-point) to 5.6 min (bands at 292 k-points) on 16 vCPUs (Intel Xeon), summing to 23 min.", "BoltzTraP2, band interpolation and Boltzmann transport (22 atoms, 20 bands, 568 irreducible k-points): 8 s on 4 vCPUs (Intel Xeon).", "Together these used 6.1 vCPU-hours."]}}